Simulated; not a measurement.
{"formula": "YbTe", "space_group": "Fm-3m", "property": "relaxed structure and ground state", "method": {"name": "rVV10", "program": "VASP 6.6.1", "in_general": "The crystal is relaxed with density functional theory in VASP, a plane-wave PAW code, using rVV10, a nonlocal van der Waals functional, with spin. DFT starts from a learned potential's guess (PET-MAD or PET-OMat) where that lies near the starting structure, and from the starting structure too where the guess goes far. A few collinear magnetic orders are tried wherever a moment survives, and the relaxation keeps the starting symmetry unless such an order lowers it. All this is at 0 K, for perfectly ordered crystals, without zero-point energy, spin–orbit coupling or a Hubbard U. VASP gives the energies, forces and stresses, and our own optimiser moves the atoms and the cell, with the stress corrected for the finite cutoff."}, "caution": "Some of these results are doubtful; see the notes after them.", "structure": {"cell": {"a": 6.313}, "sites": [["Yb", "4a", 0, 0, 0], ["Te", "4b", 0.5, 0.5, 0.5]], "relaxed_in": "rVV10", "starting_structure": "a measured one from the Crystallography Open Database", "before_relaxation": {"space_group": "Fm-3m", "cell": {"a": 6.366}, "sites": [["Yb", "4a", 0, 0, 0], ["Te", "4b", 0.5, 0.5, 0.5]]}}, "values": {"volume_Å3_per_atom": 31.45, "density_g_per_cm3": 7.94, "formation_energy_eV_per_atom": -1.473, "band_gap_eV": 0.0, "magnetic_order": "none"}, "measured": ["Measured at an unlisted temperature: a = 6.366 Å (Colloques Internationaux du Centre National de la Recherche Scientifique 157, 397, 1967; COD 1540129). The relaxed volume is 2.5% smaller."], "notes_on_the_results": {"notes": ["Relaxed YbTe: space group Fm-3m, 2 atoms in the primitive cell, 31.45 Å³ per atom, 7.94 g/cm³", "Neighbours: Yb has 6 Te at 3.16 Å [YbTe₆ octahedron]. Te has 6 Yb at 3.16 Å.", "Formation energy: −1.473 eV per atom, from fcc Yb (space group Fm-3m) and trigonal Te (space group P3_121).", "Magnetism: no moments. No lower state came from starting with parallel spins.", "Band gap (rVV10): none, as the valence and conduction bands overlap, by at least 0.16 eV. The density of states at the Fermi level, averaged over about 0.1 eV, is 0.54 per eV per atom. But rVV10 puts ytterbium's filled 4f states too high, which often closes a gap. The electrons here nearly fill whole bands, so the real crystal may well be a semiconductor."], "on_the_method": {"caveats": ["The density of states at the Fermi level, averaged over about 0.1 eV, is 0.54 per eV per atom. But rVV10 puts ytterbium's filled 4f states too high, which often closes a gap."]}}, "run_times": {"this_calculation": ["VASP, rVV10 single point, 3 runs (2 atoms, light settings): from 15 s (9×9×9 k-mesh) to 29 s (9×9×9 k-mesh, spin-polarised) on 16 vCPUs, summing to 64 s.", "The learned potential PET-OMat, finite-difference Hessian to precondition DFT's relaxation, 2 runs (2 atoms): 7 to 9 s each on 4 vCPUs (AMD EPYC).", "VASP, rVV10 relaxation, 2 runs (2 atoms): 84 s (12×12×12 k-mesh, 3 steps) and 91 s (9×9×9 k-mesh, 5 steps) on 16 vCPUs (AMD EPYC).", "VASP, rVV10 single point with band energies (2 atoms, 9×9×9 k-mesh, bands at 72 k-points): 36 s on 16 vCPUs (Intel Xeon).", "Together these used 74 vCPU-minutes."]}}